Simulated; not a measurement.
{"step": "Rh(CH2CHCHCH2)(Cp)* → Rh(CH2CHCCH2)(Cp)* + H*", "covered_by": "H*, 20 in the cell, or 12.7 a nm²", "abbreviations": {"Cp": "cyclopentadienyl, C5H5"}, "face": "Rh(111)", "about": "Part of a network of reactions for the thermal atomic layer deposition of Rh on itself. The slab was cut from the crystal at rev-vdW-DF2's lattice (a = 3.811 Å), and is 6.6 Å thick, with its lowest 50% of atoms held. In rev-vdW-DF2's tests of this slab with Cl, CO and an adatom, a finer k-mesh than the energies' moved an energy of adsorption by up to 0.01 eV (0.6%), a wider cell (where the site was the same) by 0.04 eV (2.1%), and more held layers by 0.06 eV (3.0%), where the percentages are of those energies' mean size. The clean slab has no moment in rev-vdW-DF2, but r²SCAN+rVV10 has a magnetic state that is 3 meV an atom lower, which isn't used.", "method": "Plane-wave PAW DFT in our DFT code. rev-vdW-DF2 made the structures and vibrations, from starts that learned potentials proposed, and r²SCAN+rVV10, optB88-vdW and RPBE are single points on those structures. optB88-vdW is close kin to rev-vdW-DF2, so their agreement shows little. RPBE has no dispersion, so it binds large fragments too weakly, to the slab and to each other. A star marks what is adsorbed. Energies are electronic, with no zero-point energy unless they say so. PET-MAD ran with D3 dispersion. The slab is Rh100, with its lowest 50 atoms held, in a cell of 1.57 nm² by 25 Å, with a dipole correction. Its k-mesh is 2×2 shifted for structures and 3×3 for energies, which are extrapolated from a Gaussian smearing of 0.2 eV. Each energy had a search for lower electronic states. rev-vdW-DF2's also tested for a magnet, and the other methods have spin only where it found one. In a bond or a structure the slab's atoms are marked (s) and the layer's (l), and z is from the slab's highest atom under the layer alone. Atoms count as bonded within 1.22 times the sum of their covalent radii plus 0.1 Å, and hollows of different stacking aren't told apart. Wavenumbers are with the slab held still, so by the reduced mass the stretch of a bond to one of its atoms is too low, by up to about half where that atom is much the lighter. The layer is held still too, so the stretch of a heavy atom's bond to one of its light atoms can be several times too low. The layer's copies are spectators, and whatever the equation names is added to them. Every structure has that same count, which stay whole on the slab but are arranged anew, and its energy is taken against the layer alone, as its own search arranged it, which needn't be the lowest way. What is added can squeeze the spectators into the rest of a small cell, which can cost more than on a wide face at this coverage. Only a metal atom that is added, bare or in a complex, may bond to spectators, and not if one of its ligands is their like. Any other bond to one counts as another species, and so as another step. Whether such a layer would form, or last at a process's temperature, isn't tested here. Each reactant and product is at its lowest found, in a cell of its own with the whole layer. But Rh(CH2CHCHCH2)(Cp)* was sought by landing the free molecule, so a lower form may lie behind a barrier. A path may pass through such a form, and the values still count from the given one.", "the_layer_alone_in_rev-vdW-DF2": {"copies_by_their_bonds": {"H to 3 Rh": 20}}, "search": "The learned potential PET-MAD began 18 scans and 40 guesses with the bonds half made, tried tops in 112 further arrangements of the spectators, and refined the lowest. DFT tried 3 of its lowest paths, and a lower one may exist. Moves between sites, of the spectators too, are taken to be faster than the step.", "known_errors": ["Against 15 barriers of small molecules on Ru, Rh, Ir and NiAl, derived from measurements (three are those of functionals that match molecular beams, one of them RPBE), the mean absolute error was 0.41 eV (46% of the mean size) in rev-vdW-DF2, 0.50 (55%) in r²SCAN+rVV10, 0.35 (39%) in optB88-vdW and 0.16 (18%) in RPBE. On average rev-vdW-DF2 put the 7 from the gas 0.56 eV (77%) too low, the 5 splittings on the surface 0.29 eV (31%) too low and the 3 recombinations 0.28 eV (22%) too high. In rev-vdW-DF2, 29 differences between them of over 0.2 eV (0.87 on average) were 58% off, and 86% had the right sign. So rev-vdW-DF2 missed our pass mark (0.2 eV and 25%, with differences under 50% off and 85% right in sign). RPBE met it. Trends between faces are barely tested. No measured case had a halogen, a precursor or a large ligand, or was on Mo or a silicide.", "In all 26 whole reactions that were checked against tabulated enthalpies (of metal halides, carbonyls and RuO₄), all four methods put the way from the gaseous precursor to the film too far uphill, by a mean 1.6 to 1.9 eV a molecule (47% to 57% of the mean size). Their spread doesn't show this error, and how it's shared among the steps is unknown.", "That check is of clean faces. Among spectators only two values were checked, water's binding among O on Ru and CO's barrier to burning among O on Rh (with 0.44 of a layer, against the measured 0.5), and the mean absolute error was 0.18 eV (20% of the mean size) in rev-vdW-DF2, 0.33 (37%) in r²SCAN+rVV10, 0.18 (21%) in optB88-vdW and 0.27 (30%) in RPBE. These are too few for a pass.", "A lower arrangement may exist. A fragment that is no step's reactant has seldom had such a start.", "Of 161 random states and tops on covered faces, a search twice as long from another seed found one lower by over 0.1 eV for 29 (18%), by 1.12 eV at most, and only a higher one for 25. It found one for 1 of the 2 that had none.", "In 14 random cases with no spin in the narrower cells, VASP's r²SCAN+rVV10 gave the saddles' heights over their two ends within 0.008 eV of this program's on average (1.0% of their mean size), and 0.04 eV at worst."], "outcome": "The top is a saddle that was converged on DFT's forces, with a negative curvature along its mode. DFT relaxations from its two sides gave the structures before and after it. Those could stop at 0.05 eV/Å, so either may be a shelf and no true minimum.", "top_above_the_reactants_eV": {"covered": {"rev-vdW-DF2": 1.62, "r²SCAN+rVV10": 1.65, "optB88-vdW": 1.7, "RPBE": 1.69, "range": "0.08 eV, 5% of their mean size (0.08 eV without RPBE)"}, "clean": {"rev-vdW-DF2": 0.65, "r²SCAN+rVV10": 0.6, "optB88-vdW": 0.76, "RPBE": 0.89}}, "top_above_the_free_molecule_eV": {"covered": {"rev-vdW-DF2": -0.32, "r²SCAN+rVV10": -0.67, "optB88-vdW": -0.26, "RPBE": 2.13, "range": "2.80 eV, 331% of their mean size (0.41 eV without RPBE)", "signs": "differ, but only by RPBE's"}, "clean": {"rev-vdW-DF2": -2.18, "r²SCAN+rVV10": -2.69, "optB88-vdW": -2.04, "RPBE": 0.31}}, "rise_of_the_top_from_the_clean_face_eV": {"rev-vdW-DF2": 1.87, "r²SCAN+rVV10": 2.02, "optB88-vdW": 1.78, "RPBE": 1.82, "range": "0.24 eV, 13% of their mean size (0.24 eV without RPBE)", "signs": "agree"}, "entrance": "PET-MAD pressed the molecule through the layer onto the slab and lifted it off in several ways, and DFT relaxed only the highest point of the lowest one or two, with the height of its centre held and springs that keep its bonds from stretching far, which can raise it. A point whose layer then moved by over 0.8 Å is passed over, so the easiest way in may be lower. It lay 3.2 Å from the slab, and at -0.41 eV against the free molecule in rev-vdW-DF2. So no clear barrier over the gas was seen, but the potential may hide one further in.", "rates": {"about": "By transition-state theory, at kT/h over the highest in free energy of the top and the two sides, with no tunnelling, diffusion or count of equivalent paths. Where two fragments meet, a constant is per site, and is to be multiplied by both coverages. The adsorbate's atoms vibrate harmonically on a rigid slab, with imaginary modes and those under 50 cm⁻¹ raised to that, which understates the entropy of what is loosely bound. They leave out the layer's own vibrations and the entropy of its arrangements. The products apart have no energy here, so no rise to them is counted.", "°C": [200, 300, 400], "forward": {"rev-vdW-DF2_zero_point_change_to_the_top_eV": -0.19, "rev-vdW-DF2_prefactor_over_the_top_at_300_°C_per_s": "5.6e+12", "log10_rate_constant_per_s": {"rev-vdW-DF2": [-2.6, 0.2, 2.1], "r²SCAN+rVV10": [-2.9, -0.1, 1.9], "optB88-vdW": [-3.4, -0.5, 1.5], "RPBE": [-3.2, -0.4, 1.6], "range": [0.8, 0.7, 0.6], "range_without_RPBE": [0.8, 0.7, 0.6]}}, "from_the_gas": {"about": "Of an ideal gas that is trapped at every collision, and then either leaves or takes this step, on 15 sites a nm². It assumes a free way to where the path begins, which may be a ready hole in the layer, so the real chance may be orders of magnitude lower.", "collisions_per_site_and_s_at_10_Pa": [5400.0, 4900.0, 4500.0], "log10_chance_per_collision_if_the_way_in_is_free": {"rev-vdW-DF2": [-0.8, -1.5, -2.0], "r²SCAN+rVV10": [0.0, 0.0, -0.1], "optB88-vdW": [-1.4, -2.0, -2.4], "RPBE": [-26.8, -23.0, -20.3], "range": [26.8, 23.0, 20.2], "range_without_RPBE": [1.4, 2.0, 2.3]}}}, "in_rev-vdW-DF2": {"apart": {"Rh(CH2CHCHCH2)(Cp)*": "Rh to 3 Rh; C to 1 Rh (×4)", "H*": "H to 3 Rh"}, "along_the_path": {"before": {"eV_against_the_top_on_the_structures_mesh": -1.03, "parting_C5–H6_Å": 1.1, "bonded": "Rh to 3 Rh; C to 1 Rh (×2)"}, "top": {"eV_against_the_top_on_the_structures_mesh": 0.0, "parting_C5–H6_Å": 1.53, "bonded": "Rh to 3 Rh; C to 1 Rh (×3); H to 2 Rh"}, "after": {"eV_against_the_top_on_the_structures_mesh": -0.36, "parting_C5–H6_Å": 2.35, "bonded": "Rh to 3 Rh; C to 1 Rh (×3); H to 3 Rh"}}, "at_the_top": {"bonds_to_the_slab_Å": {"Rh1–Rh(s)": [2.7, 2.92, 3.09], "C5–Rh(s)": [2.13], "H6–Rh(s)": [1.76, 2.0], "C18–Rh(s)": [2.13], "C20–Rh(s)": [2.12]}, "own_bonds_Å": {"Rh1–C2": 2.19, "Rh1–C5": 2.14, "C2–C5": 1.42, "Rh1–C7": 2.26, "C5–C7": 1.45, "Rh1–C9": 2.31, "C7–C9": 1.4, "Rh1–C12": 2.3, "Rh1–C14": 2.07, "C12–C14": 1.43, "Rh1–C16": 2.23, "C14–C16": 1.44, "C16–C18": 1.48, "C12–C20": 1.49, "C18–C20": 1.49}, "bader_charge_e": 0.07, "bader_charges_e": {"Rh1": 0.4, "C2": -0.09, "C5": -0.21, "C7": -0.05, "C9": -0.09, "C12": -0.07, "C14": -0.08, "C16": -0.1, "C18": -0.07, "C20": -0.07}, "work_function_eV": {"the_layer_alone": 5.44, "with_it": 4.36}, "wavenumbers_cm-1": "903i 52 75 111 123 149 165 174 214 233 253 289 307 337 365 408 426 462 524 585 596 618 712 721 746 758 818 840 868 875 897 900 911 914 946 949 975 1013 1028 1040 1048 1067 1195 1219 1225 1270 1274 1298 1324 1348 1376 1439 1476 2932 2971 2983 3044 3058 3060 3084 3102 3107 3130", "to_the_nearest_spectators_Å": ["H21–H(l) 2.07", "H3–H(l) 2.24", "H19–H(l) 2.25"], "structure_Å": "Rh1 0.00 0.00 2.42; C2 1.15 1.81 2.88; H3 2.09 1.92 2.34; H4 1.23 1.92 3.96; C5 -0.08 2.13 2.23; H6 -0.11 3.33 1.28; C7 -1.28 1.79 2.97; H8 -2.25 1.97 2.52; C9 -1.20 1.01 4.13; H10 -2.12 0.56 4.51; H11 -0.38 1.10 4.84; C12 1.81 -1.33 2.96; H13 2.74 -0.80 3.16; C14 0.68 -1.34 3.84; H15 0.64 -0.96 4.86; C16 -0.34 -2.09 3.14; H17 -1.33 -2.30 3.53; C18 0.33 -2.98 2.16; H19 0.13 -4.05 2.30; C20 1.76 -2.56 2.13; H21 2.46 -3.32 2.51; Rh(s) -1.61 -0.35 0.01; Rh(s) 1.05 -0.32 -0.04; Rh(s) -0.28 2.03 0.11; Rh(s) 1.01 4.36 -0.02; Rh(s) -0.28 -2.65 0.15; Rh(s) 2.33 -2.60 0.09; H(l) 3.77 -3.42 0.91; H(l) 2.37 3.62 0.92; H(l) -0.34 -5.77 0.94"}}, "notes": ["The two faces' tops are bound in unlike ways, so their difference includes a change of path.", "In RPBE the reactant lies above the free molecule at this structure, so barriers and rates from that state mean little there."], "doubts": ["Some of these results are doubtful; see the notes after them."], "notes_on_the_results": {"doubts": ["Rh(CH2CHCHCH2)(Cp)* has a ring that lies on the surface, and holds its Rh by only one carbon, so it's well on the way to splitting.", "In rev-vdW-DF2 1 of 6 starts of Rh(CH2CHCHCH2)(Cp)* didn't stay as they were. The lowest of those became Rh(CH2CHCHCH2)* + (Cp)*, 0.46 eV above the given state, which may be short-lived.", "Rh(CH2CHCHCH2)(Cp)* on the clean face has a ring that lies on the slab, and holds its Rh by only one carbon, so it's well on the way to splitting.", "In rev-vdW-DF2 2 of 5 starts of Rh(CH2CHCHCH2)(Cp)* on the clean face didn't stay as they were. The lowest of those became Rh(CH2CHCHCH2)* + (Cp)*, 0.44 eV below the given state, which may be short-lived."]}, "run_times": ["a search for a fragment's layers with the learned potential PET-MAD (137 atoms): 1,607 s on 16 vCPUs (AMD EPYC).", "anneals by molecular dynamics, and relaxations with a learned potential, and not DFT (120 atoms): 125 s on one shared H100.", "relaxations with a learned potential, and not DFT (120 atoms): 1 s on one shared H100.", "rev-vdW-DF2 relaxation of a slab in our DFT code, 4 runs (120 atoms): 61 to 103 s each on 16 vCPUs (AMD EPYC).", "rev-vdW-DF2 single point on a slab in our DFT code, with a search for lower electronic states, 4 runs (120 to 141 atoms): 41 to 1,515 s each on 16 vCPUs (AMD EPYC, Intel Xeon).", "a search for a fragment's poses with the learned potential PET-MAD (121 atoms): 1,165 s on 16 vCPUs (AMD EPYC).", "a search for a step's saddles with the learned potential PET-MAD, 2 runs (121 to 141 atoms): 2,481 to 5,240 s each on 16 vCPUs (Intel Xeon).", "a search for a fragment's poses among spectators with the learned potential PET-MAD (141 atoms): 1,636 s on 16 vCPUs (Intel Xeon).", "rev-vdW-DF2 search for a saddle and its ends in our DFT code, with the learned potential PET-MAD choosing the steps (141 atoms): 2,725 s on 16 vCPUs (Intel Xeon).", "r²SCAN+rVV10 single point on a slab in our DFT code, with a search for lower electronic states, 2 runs (120 to 141 atoms): 307 to 773 s each on 16 vCPUs (AMD EPYC, Intel Xeon).", "optB88-vdW single point on a slab in our DFT code, with a search for lower electronic states, 2 runs (120 to 141 atoms): 83 to 114 s each on 16 vCPUs (AMD EPYC).", "RPBE single point on a slab in our DFT code, with a search for lower electronic states, 2 runs (120 to 141 atoms): 66 to 151 s each on 16 vCPUs (AMD EPYC).", "rev-vdW-DF2 force constants of an adsorbate by finite differences in our DFT code, 4 runs (141 atoms): 1,213 to 2,491 s each on 16 vCPUs (AMD EPYC, Intel Xeon)."]}